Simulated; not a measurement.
{"formula": "Au6InO8Cl", "space_group": "Fm-3m", "property": "orbital make-up of the electronic states", "method": {"name": "r²SCAN, with Löwdin's projections of the states", "program": "our DFT code", "known_error": "In our tests on 61 crystals, our DFT code and VASP agreed within 0.05 eV on a centre and 1 point on a share nine times in ten, but another choice of orbitals often changes a share by 10 to 60% of itself, and typically moves a centre by 0.1 eV, or by 0.3 for an early metal's d and 0.7 for a metal's p."}, "notes": ["Our DFT code projects the states on free atoms' orbitals, made orthogonal by Löwdin's method, and our own script averages over energy, so counts and shares are approximate.", "A shell's centre is the mean energy of the middle 80% of its filled states, over all its element's atoms, and its marks are the means around their 10% and 90% points. Its count includes its share of the bonds, so a formally empty shell has one too.", "What a shell has below the lowest energy that is counted, as in the 2s bands of N, O and F, is left out, so its count can be short.", "Energies are from the Fermi level, and states are counted down to −12 eV, or −17 for In 5s. A shell may have gaps between its marks, so its centre is a mean and needn't be a level. Weight in a distant band can pull a mark far out, and the centre too.", "Densities of states are of both spins, and are converged to about 5%, except beside narrow peaks and in dips. Those at the Fermi level are averaged over about 0.1 eV, so beside a steep edge they take in its tail.", "The rest of the states lies in shells that aren't named, such as most elements' outer s, or in no orbital, as between the atoms. Most metals' empty p shells aren't projected on, so their neighbours' counts and shares take in part of that weight.", "These states are calculated without spin–orbit coupling, which would split Au 5d and In 5p."], "structure": {"cell": {"a": 9.898}, "sites": [["Au", "24d", 0, 0.25, 0.25], ["In", "4a", 0, 0, 0], ["O", "32f", 0.137, 0.137, 0.137], ["Cl", "4b", 0.5, 0.5, 0.5]], "relaxed_in": "r²SCAN", "starting_structure": "a calculated one, made by putting other elements into a structure from the Materials Project or the Crystallography Open Database and relaxing it with the learned potential PET-OMat"}, "values": {"filled_shells": {"Au 5d": {"electrons_per_atom": 9.1, "centre_eV": -4.36, "lower_mark_eV": -7.6, "upper_mark_eV": -2.4}, "In 5s": {"electrons_per_atom": 0.7, "centre_eV": -6.28, "lower_mark_eV": -8.6, "upper_mark_eV": -3.1}, "In 5p": {"electrons_per_atom": 0.7, "centre_eV": -5.11, "lower_mark_eV": -8.3, "upper_mark_eV": -0.8}, "O 2p": {"electrons_per_atom": 4.9, "centre_eV": -5.6, "lower_mark_eV": -8.2, "upper_mark_eV": -2.5}, "Cl 3p": {"electrons_per_atom": 5.7, "centre_eV": -1.93, "lower_mark_eV": -3.9, "upper_mark_eV": -1.4}}, "states_at_the_fermi_level_per_eV_per_atom": 0.43, "mean_states_per_eV_per_atom_in_ranges_from_the_fermi_level": {"−1.5 to 0 eV": 0.23, "−0.3 to 0 eV": 0.51, "0 to 0.3 eV": 0.45, "0 to 1.5 eV": 0.35}, "shares_at_the_fermi_level_percent": {"Au 5d": 48, "O 2p": 40, "In 5p": 1, "Cl 3p": 1, "the rest": 9}, "states_at_the_fermi_level_per_eV_per_atom_of_its_element": {"Au 5d": 0.56, "In 5s": 0.0, "In 5p": 0.087, "O 2p": 0.35, "Cl 3p": 0.086}}, "ground_state": {"method": "r²SCAN", "program": "our DFT code", "energy_above_hull_meV_per_atom": 91, "magnetic_order": "none"}, "notes_on_the_results": {"notes": ["Within 1.5 eV of the Fermi level the density of states, per eV and atom and averaged over about 0.1 eV, is highest (0.64) at +1.30 eV. It stays above half of that from +1.18 to +1.43 eV. Unaveraged, it is under 0.002, as in a gap or a very light band, from about −1.26 to −0.71 eV.", "The remaining notes are on the crystal's structure and ground state.", "Spin–orbit coupling takes the ground state's density of states at the Fermi level from 0.43 to 0.27 per eV per atom."]}, "run_times": {"this_property": ["Our DFT code, r²SCAN single point with density of states (16 atoms, 6×6×6 k-mesh, 12×12×12 k-mesh for the density of states): 19 s on 16 vCPUs (Intel Xeon)."]}}